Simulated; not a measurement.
{"formula": "Sr6RhAg", "space_group": "P-31c", "property": "electric field gradients and quadrupole couplings", "method": {"name": "r²SCAN", "program": "dft", "known_error": "In our tests on 74 crystals, 83 quadrupole couplings of various elements lay typically 10% from the measured ones, and within 25% four times in five, though small ones can be far off."}, "notes": ["The gradients are for atoms at rest. Vzz is the tensor's principal value of largest size. A coupling is the size of eQVzz/h, for the isotope's tabulated quadrupole moment Q (Stone, IAEA, INDC(NDS)-0833, 2021)."], "caution": "Some of these results are doubtful; see the notes after them.", "structure": {"cell": {"a": 7.492, "c": 14.576}, "sites": [["Sr", "12i", 0.0015, 0.3196, 0.6186], ["Rh", "2b", 0, 0, 0], ["Ag", "2c", "1/3", "2/3", 0.25]], "relaxed_in": "r²SCAN", "starting_structure": "a calculated one from the Alexandria database"}, "values": {"sites": {"Sr": {"Vzz_1e21_V_per_m2": -5.39, "asymmetry": 0.22, "Vzz_axis": "at 20° to its shortest bond (to Rh)", "isotope": "87Sr", "quadrupole_coupling_size_MHz": 39.8, "highest_NQR_line_MHz": 6.6}, "Rh": {"Vzz_1e21_V_per_m2": 0.67, "asymmetry": 0.0}, "Ag": {"Vzz_1e21_V_per_m2": 1.08, "asymmetry": 0.0}}}, "ground_state": {"method": "r²SCAN", "program": "dft", "energy_above_hull_meV_per_atom": 24, "magnetic_order": "none"}, "notes_on_the_results": {"notes": ["At Rh and Ag, a coarser mesh of k-points may change the gradient by up to a quarter, or by 0.04 × 10²¹ V/m² where it is small."]}, "run_times": {"this_property": ["r²SCAN single point with electric field gradients, 2 runs (16 atoms): 12 s (196 k-points) and 22 s (324 k-points) on 16 vCPUs (AMD EPYC)."]}}